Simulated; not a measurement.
{"property": "XPS core-level shifts at a defect", "host": "α-Al₂O₃", "formula": "Al2O3", "space_group": "R-3c", "defect": "an interstitial Pt", "symbol": "Pt_i(+4)", "charge": 4, "series": ["Core-level shifts of Pt in α-Al₂O₃", "Core-level shifts of the host's atoms around an interstitial guest in α-Al₂O₃"], "method": "Every value is calculated by DFT, and not measured, in the plane-wave PAW program VASP 6.6.1. The cell has 190 sites, on a lattice from r²SCAN in our DFT code, with one mean-value k-point, a cutoff of 410 eV and the PAW files Al_GW, O and Pt. The start is the lowest state of this charge in an earlier search of many sites, shapes and spins, in r²SCAN and HSE06. Its relaxation is in the meta-GGA r²SCAN, as a closed shell. That state's bonds, charges and core levels are used to choose at most three atoms, within 5.5 Å of the defect. On that structure, r²SCAN, the screened hybrid HSE06 and the GGA PBEsol give each one's binding energy as the difference of two total energies (ΔSCF), without and with a whole core hole. Its electron leaves the cell, the valence electrons relax, and the atoms and the other core electrons are held. The hole has no spin, and there is no spin–orbit coupling. Such an energy holds a constant of the PAW file, so only its shift is given, from a reference in the same supercell. Our own code aligns each cell with the perfect one by its far atoms' core levels, and takes out the potential of a charged defect's images, as Kumagai and Oba's point charges (Phys. Rev. B 89, 195205) in the crystal's calculated static permittivity. Bader charges are from critic2, with the smooth valence density summed in the whole density's basins, so they can differ from all-electron ones. The warm-ups start from neutral atoms' density, which in a charged cell draws a harmless warning from VASP's mixer (BRMIX).", "definitions": "A positive shift is to a higher binding energy. It's that between two peaks of one sample, with one Fermi level, in the limit of few defects. A defect that moves the Fermi level also moves all the peaks together, which isn't counted. A charged defect's own potential is counted, with no screening by free carriers or by a nearby defect of the other sign. The initial-state part is from the Kohn–Sham core level in the ground state, and the screening part is the rest, which is negative where the electrons screen the hole better than at the reference. The final state is the one that an SCF with a closed shell reached, and there are no satellites, widths or intensities. Few atoms lie beside a dilute defect, so a shift doesn't show that its peak could be seen. A small v is a vacancy.", "lab_check": "This method missed its lab check, whose mark was a mean miss of 25%. On 36 shifts of a host's atom with one or two known bonds changed, r²SCAN's mean miss was 0.63 eV, or 56% of the measured shifts' mean size (59% in HSE06 and 52% in PBEsol). Of the 34 that were measured at 0.3 eV or more, it gave 33 the right sign and 1 almost no shift, but it gave the smaller shift of Si–H in silicon the wrong sign. All are lines of O, C, Si, Ge or As, so no metal's line was checked, and none was measured at a lone defect in a bulk crystal. They are of the same bond at a surface, at an interface or in a film, where its strain, screening and charge differ. Our shift was too large in 13 of the 14 where our defect was charged (mostly O–H), and too small in 15 of the 22 where it was neutral. On 6 shifts between two forms of a guest, mostly in heavily doped or implanted samples, r²SCAN's mean miss was 2.55 eV (89%), with every sign right. Most of that miss is from two shifts in SiO₂ between forms of opposite charge, which it made about 2.5 times too large.", "known_error": "In our tests in r²SCAN, a cell about twice as large moved 35 shifts at 16 charged defects by a mean 0.02 eV (1.5% of their mean size) and at most 0.08, and 12 shifts at 6 neutral ones by a mean 0.04 eV (6%) and at most 0.15, at a deep defect in silicon. A cutoff of 600 eV with harder PAW files for the light elements moved 20 shifts by a mean 0.01 eV (0.7%). Like atoms' core levels in the perfect cells differ by up to 0.04 eV, and mostly by under 0.01, so a shift of under 0.1 eV means little. Searching 47 defects again, with three times the random moves, found a state that was over 0.1 eV lower at 5 of their 154 stable charges (3%), all in oxides.", "notes": ["In the search for starts, the same atoms had a lower state as another defect, so this one is metastable.", "In our tests on a few gas molecules, the frozen core of this PAW file for Al put two Al 2p shifts a mean 0.15 eV (12%) off all-electron ΔSCF's in PySCF."], "lines": [{"line": "Pt 4f", "atom": "Pt1", "which": "the defect's own Pt", "neighbours_in_r²SCAN": "6 O at 1.98 Å and 2 Al at 2.37 Å", "Bader_charge_in_r²SCAN_e": 1.24, "against": "the line of Pt_Al(+1) in the same crystal", "shift_eV": {"r²SCAN": 2.18, "HSE06": 2.17, "PBEsol": 2.1}, "agreement_between_methods": "The three methods agree on the sign. They span 0.08 eV, or 4% of their mean size.", "parts_in_r²SCAN_eV": {"initial_state": 2.28, "screening": -0.1}, "alignment_and_images_included_in_r²SCAN_eV": 1.12, "reference_sites_in_r²SCAN": [{"neighbours": "6 O at 1.99 to 2.00 Å", "Bader_charge_e": 1.49}]}, {"line": "O 1s", "atom": "O2", "which": "the O whose bonds the defect changes most, or one of several such, which is on or near a site of its own, 2.0 Å from the nearest part of the defect", "neighbours_in_r²SCAN": "4 Al at 1.92 to 2.15 Å and 1 Pt at 1.98 Å", "Bader_charge_in_r²SCAN_e": -1.37, "against": "the line of O in the perfect crystal", "shift_eV": {"r²SCAN": 2.76, "HSE06": 2.85, "PBEsol": 2.71}, "agreement_between_methods": "The three methods agree on the sign. They span 0.14 eV, or 5% of their mean size.", "parts_in_r²SCAN_eV": {"initial_state": 3.58, "screening": -0.82}, "alignment_and_images_included_in_r²SCAN_eV": 1.49, "reference_sites_in_r²SCAN": [{"neighbours": "4 Al at 1.86 to 1.97 Å", "Bader_charge_e": -1.67}]}, {"line": "Al 2p", "atom": "Al8", "which": "the Al whose bonds the defect changes most, or one of several such, which is on or near a site of its own, 2.4 Å from the nearest part of the defect", "neighbours_in_r²SCAN": "6 O at 1.77 to 2.07 Å", "Bader_charge_in_r²SCAN_e": 2.49, "against": "the line of Al in the perfect crystal", "shift_eV": {"r²SCAN": 2.0, "HSE06": 2.04, "PBEsol": 1.92}, "agreement_between_methods": "The three methods agree on the sign. They span 0.12 eV, or 6% of their mean size.", "parts_in_r²SCAN_eV": {"initial_state": 2.16, "screening": -0.16}, "alignment_and_images_included_in_r²SCAN_eV": 1.48, "reference_sites_in_r²SCAN": [{"neighbours": "6 O at 1.86 to 1.97 Å", "Bader_charge_e": 2.51}]}], "structure_in_r²SCAN": {"shape": "One Pt lies between the sites, with 6 O at 1.98 Å and 2 Al at 2.37 Å.", "largest_force_eV_per_Å": 0.02, "nearest_and_most_shifted_atoms": {"columns": "atom, x, y and z (Å from the defect's middle), Bader charge (e), and initial-state shift (eV; Al 2p, O 1s and Pt 4f) from its own site in the perfect crystal, or for one of the defect's own atoms from its reference", "rows": ["Pt1 0.000 0.000 0.000 +1.24 +2.28", "O2 -0.820 -1.422 1.106 -1.37 +3.58", "O3 -0.820 1.422 1.107 -1.37 +3.58", "O4 1.641 0.000 1.107 -1.37 +3.57", "O5 0.821 -1.421 -1.107 -1.37 +3.57", "O6 -1.641 0.000 -1.107 -1.37 +3.57", "O7 0.821 1.423 -1.106 -1.37 +3.57", "Al8 0.001 0.001 2.368 +2.49 +2.16", "Al9 0.000 0.001 -2.368 +2.49 +2.16", "Al10 -2.538 -1.415 0.248 +2.51 +1.71", "Al11 -0.043 -2.906 -0.248 +2.51 +1.71", "Al12 -2.495 1.491 -0.249 +2.51 +1.71", "Al13 2.495 -1.490 0.249 +2.51 +1.71", "Al14 0.044 2.907 0.249 +2.51 +1.71", "Al15 2.539 1.416 -0.248 +2.51 +1.71", "O16 -3.079 0.146 1.075 -1.67 +1.65"]}, "references": {"Pt_Al(+1)": "One Pt lies on a 6-fold site of Al, with 6 O at 1.99 to 2.00 Å."}, "primitive_cell_Å": ["-4.7596 0.0000 0.0000", "2.3798 -4.1219 0.0000", "-2.3798 1.3740 4.3321"], "supercell_matrix": [[-2, -3, -1], [0, 2, -1], [3, 0, -1]], "nearest_image_Å": 12.7}, "run_times": ["r²SCAN relaxation in VASP, with core levels and a triplet's single point, 2 runs (190 to 191 atoms): 780 to 838 s each on 16 vCPUs (AMD EPYC).", "r²SCAN relaxation of the perfect cell in VASP, with core levels and Bader charges (190 atoms): 284 s on 16 vCPUs (AMD EPYC).", "r²SCAN single point in VASP, and its Bader charges in critic2, 3 runs (190 to 191 atoms): 226 to 271 s each on 16 vCPUs (AMD EPYC, Intel Xeon).", "r²SCAN single points without a core hole and with each, in VASP, from a semilocal warm-up, 4 runs (190 to 191 atoms): 305 to 1,276 s each on 16 vCPUs (AMD EPYC).", "HSE06 single point without a core hole, in VASP, from a semilocal warm-up, 3 runs (190 to 191 atoms): 979 to 1,492 s each on 16 vCPUs (AMD EPYC, Intel Xeon).", "HSE06 single point with a core hole, in VASP, from a semilocal warm-up, 6 runs (190 to 191 atoms): 689 to 1,397 s each on 16 vCPUs (AMD EPYC, Intel Xeon).", "PBEsol single points without a core hole and with each, in VASP, from a semilocal warm-up, 4 runs (190 to 191 atoms): 177 to 298 s each on 16 vCPUs (AMD EPYC).", "PBEsol single point without a core hole, in VASP, from a semilocal warm-up (190 atoms): 63 s on 16 vCPUs (Intel Xeon)."]}